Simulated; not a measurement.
{"formula": "Rb2TiF6", "space_group": "P6_3mc", "property": "refractive index and optical absorption", "method": {"name": "r²SCAN by independent particles, moved to HSE06's gap, without excitons, local fields, phonons or spin–orbit coupling", "program": "dft", "known_error": "In our tests on 54 crystals with direct gaps over 1.2 eV, it missed the refractive index measured below the gap by 3% on average, while Abbe numbers were about a quarter too high, and absorption near the edge was often only half the measured."}, "notes": ["The onsets share the error of HSE06's gap. We have no test on such crystals, and in our tests on other compounds of early transition metals HSE06 was usually wider than the measured gap, mostly an edge of absorption, by 0.4 to 1.0 eV.", "The remaining notes are on the crystal's structure and ground state.", "The gap of a halide in r²SCAN is typically 25 to 35% too narrow, by our tests."], "values": {"refractive_index_at_long_wavelengths": 1.51, "electronic_permittivity": 2.27, "refractive_index_at_589_nm": 1.52, "refractive_index_at_589_nm_by_polarisation": {"across c": 1.52, "along c": 1.51}, "birefringence_at_long_wavelengths": 0.009, "birefringence_at_589_nm": 0.009, "abbe_number": 61, "onset_of_direct_absorption_at_1_per_μm_eV": 7.27, "onset_above_band_gap_eV": 0.01, "onset_of_direct_absorption_at_10_per_μm_eV": 7.58, "direct_absorption_at_589_nm_per_μm": 0, "efficiency_of_an_ideal_solar_cell_0.5_μm_thick_by_direct_absorption_percent": 0.0}, "structure": {"cell": {"a": 5.999, "c": 9.617}, "sites": [["Rb", "2a", 0, 0, 0], ["Rb", "2b", "1/3", "2/3", 0.2256], ["Ti", "2b", "1/3", "2/3", 0.8399], ["F", "6c", 0.1818, 0.8182, 0.7347], ["F", "6c", 0.4787, 0.5213, 0.9556]], "relaxed_in": "r²SCAN", "starting_structure": "a calculated one from the Materials Cloud three-dimensional crystals database, as copied in the data set Massive Atomic Diversity"}, "ground_state": {"method": "r²SCAN", "program": "dft", "energy_above_hull_meV_per_atom": 8, "magnetic_order": "none"}, "notes_on_the_results": {"notes": ["Every transition is moved up by 1.67 eV, which makes the least direct gap 7.27 eV, as in HSE06. That is also its band gap, to within 0.02 eV.", "The transition across r²SCAN's least direct gap, at Γ, is weak: its Kane energy 2|p|²/m is 0.03 eV, as a mean over polarisations (0.02 across c and 0.04 along c). Several states lie at each end, and the Kane energy is summed over those at one end. The first transition at that point whose mean Kane energy is 1 eV or more lies 0.40 eV higher.", "The polarisations' onsets lie close together: their spread, from where one reaches 1 per μm to where all do, is 0.01 eV.", "Up to 14 eV, the mean ε₂, smoothed, has peaks of 5.4 at 8.0 eV, 1.4 at 8.7 eV, 4.7 at 10.4 eV and 4.1 at 11.4 eV.", "The remaining notes are on the crystal's structure and ground state.", "The crystal lies 8 meV per atom above another structure of this formula, one built by analogy with a form of Rb₂HfF₆, in space group P-3m1."]}, "run_times": {"this_property": ["HSE06 single point with band energies (18 atoms, 32 k-points, bands at 3 k-points): 40 s on 16 vCPUs (AMD EPYC).", "r²SCAN single point with independent-particle optics, 2 runs (18 atoms, 75 k-points): 16 s (1 k-point for the optics, 51 empty bands) and 5.5 min (76 empty bands) on 4 vCPUs (AMD EPYC).", "Together these used 34 vCPU-minutes."]}}